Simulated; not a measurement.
{"formula": "Mo3S4", "space_group": "R-3", "property": "pair of antisites", "of": {"defect": "Mo and S on each other's sites", "charge": 0}, "method": {"name": "r²SCAN supercell, relaxed in a fixed cell", "program": "dft", "known_error": "It wasn't checked against measurement; in our tests larger cells changed it by up to 0.52 eV, and may change it by more where the two atoms aren't neighbours or leave their sites."}, "notes": ["Two nearby atoms of unlike elements, from among Mo and S, were exchanged in a supercell of 56 atoms that repeats every 11.0 Å, and all atoms were relaxed in the fixed cell.", "An element's sites are numbered in the order in which the structure lists them."], "structure": {"cell": {"a": 9.243, "c": 10.955}, "sites": [["Mo", "18f", 0.0137, 0.1743, 0.3896], ["S", "6c", 0, 0, 0.2206], ["S", "18f", 0.019, 0.3785, 0.2476]], "relaxed_in": "r²SCAN", "starting_structure": "a measured one from the Crystallography Open Database"}, "values": {"energy_to_exchange_two_nearby_atoms_eV": 5.72}, "ground_state": {"method": "r²SCAN", "program": "dft", "energy_above_hull_meV_per_atom": 51, "magnetic_order": "none"}, "notes_on_the_results": {"notes": ["The cheapest pair that stays exchanged is Mo–S2 (2.44 Å), whose exchange takes 5.72 eV.", "The mean distance to the atoms that were nearest to each site goes from 2.51 to 2.60 Å with S on Mo's site (3 Mo and 4 S, which end at 2.09 to 3.14 Å) and from 2.44 to 2.80 Å with Mo on S2's site (1 S and 3 Mo, which end at 2.33 to 3.25 Å). Those atoms are each site's nearest before the swap, and needn't be so afterwards. The distances that shorten by 0.4 Å or more, to under 3.6 Å, are 2 Mo–S from 3.36 to 2.47 Å, 1 Mo–Mo from 4.08 to 3.32 Å and 1 S–S from 3.41 to 2.97 Å. In all, 1 S and 1 Mo move by 0.9 Å.", "A learned potential (PET-OMat) finds that Mo–S2 (2.44 Å) goes back, so DFT started that pair from the undistorted crystal. Also relaxed: Mo–S1 (4.52 Å), 0.25 eV higher; Mo–S2 (4.35 Å), 0.42 eV higher; Mo–S2 (4.08 Å), 0.72 eV higher; Mo–S1 (4.05 Å) from its first guess, 0.94 eV higher; Mo–S1 (4.05 Å) from a pushed guess, 1.00 eV higher; Mo–S2 (4.64 Å), 1.11 eV higher; Mo–S2 (4.69 Å), 1.11 eV higher; Mo–S2 (4.45 Å), 1.30 eV higher; Mo–S1 (4.54 Å), 1.37 eV higher. Part of that comparison is only on the relaxation's coarser k-points. Mo–S1 (2.42 Å), Mo–S2 (2.43 Å) and Mo–S2 (2.45 Å) don't count, since on relaxing one of the two atoms goes back to its own site. But the exchange of Mo–S1 (2.42 Å) then leaves another defect, with an atom of Mo 2.6 Å from the nearest Mo site. That takes only about 2.6 eV, on the relaxation's k-points and with no further check, so the crystal may disorder more easily than its swap suggests. The relaxation kept any symmetry that the pair has, which may be all that stops its atoms from going back."]}, "run_times": {"this_property": ["The learned potential PET-OMat, relaxations of a supercell with an antisite pair, 2 runs (56 atoms): 48 s (4 defect positions) and 75 s (8 defect positions) on 16 vCPUs.", "r²SCAN relaxation in a fixed cell, 18 runs (56 atoms, 3×3×3 k-mesh): from 76 s (7 steps) to 8.4 min (spin-polarised, 17 steps) on 16 vCPUs (AMD EPYC), summing to 58 min.", "r²SCAN single point, 24 runs: from 13 s (14 atoms, 640 k-points) to 8.3 min (56 atoms, 160 k-points, spin-polarised) on 16 vCPUs (AMD EPYC), summing to 71 min.", "r²SCAN single point (14 atoms, 108 k-points): 9 s on 4 vCPUs (AMD EPYC).", "Together these used 35 vCPU-hours.", "Its runs, timed or not, include those on the perfect crystal."]}}